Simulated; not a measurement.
{"formula": "Sc3Fe", "space_group": "Pnma", "property": "plasma frequency and Fermi velocity", "method": {"name": "r²SCAN", "program": "The DFT code and BoltzTraP2 26.3.1", "known_error": "In our tests on 28 metals, its plasma frequencies missed the measured ones by 13% in the median and were mostly too high, most of all in the magnets Fe and FeSn, at 1.7 and 2.6 times the measured."}, "notes": ["BoltzTraP2 interpolated the bands from 123 irreducible k-points. The sums over the Fermi surface are at 300 K, without spin–orbit coupling. The plasma frequency is Drude's, unscreened. All electrons are taken to have one mean free path λ, which isn't calculated. Correlations that make electrons heavier are left out.", "These are the figures of the magnetic order that is given, and can change much with that order.", "The remaining notes are on the crystal's structure and ground state.", "r²SCAN puts the magnetic metals Cr, Fe and Co too low in energy beside many of their compounds, so one that has been made can seem unstable, most of all where that element is among its competing phases.", "r²SCAN can give a metal moments that are too large, or that the real one lacks, and can choose the wrong order."], "structure": {"cell": {"a": 6.523, "b": 8.524, "c": 5.979}, "sites": [["Sc", "4c", 0.0312, 0.25, 0.1086], ["Sc", "8d", 0.1859, 0.0501, 0.6727], ["Fe", "4c", 0.4025, 0.25, 0.9588]], "relaxed_in": "r²SCAN", "starting_structure": "a calculated one from the Alexandria database"}, "values": {"plasma_frequency_eV": 1.17, "rms_fermi_velocity_1e5_m_per_s": 1.45, "resistivity_times_mean_free_path_1e-16_ohm_m2": 55.3, "lowest_plasma_frequency_eV": 1.01, "highest_plasma_frequency_eV": 1.36, "resistivity_times_mean_free_path_along_best_axis_1e-16_ohm_m2": 40.2, "resistivity_times_mean_free_path_along_worst_axis_1e-16_ohm_m2": 72.0}, "ground_state": {"method": "r²SCAN", "program": "dft", "energy_above_hull_meV_per_atom": 111, "magnetic_order": "antiferromagnetic"}, "notes_on_the_results": {"notes": ["The plasma frequency is 1.36 eV along a, 1.12 along b and 1.01 along c, with a root mean square of 1.17. On their own k-mesh, these sums have 0.52 states per eV and atom at the Fermi level.", "The resistivity times λ is 40.2 × 10⁻¹⁶ Ω m² along a, 64.5 along b and 72.0 along c, with a harmonic mean of 55.3.", "The remaining notes are on the crystal's structure and ground state.", "Another structure of this formula, one built by analogy in space group Pnma too but with its atoms arranged differently, lies 15 meV per atom below the crystal."]}, "run_times": {"this_property": ["r²SCAN single point with band energies, 3 runs (16 atoms, 280 k-points, spin-polarised): from 68 s (bands at 54 k-points) to 1.8 min (bands at 320 k-points) on 16 vCPUs (AMD EPYC), summing to 4.5 min.", "BoltzTraP2, band interpolation and Boltzmann transport, 2 runs (16 atoms, 24 bands): 5 s (54 irreducible k-points) and 6 s (123 irreducible k-points) on 4 vCPUs (AMD EPYC).", "Together these used 74 vCPU-minutes."]}}